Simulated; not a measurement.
{"formula": "AlSnSbO6", "space_group": "P-31c", "property": "point defect", "of": {"defect": "W on Sb's site"}, "method": {"name": "HSE06 supercell at one k-point, with the atoms held where r²SCAN left them after a search in PBEsol, and corrected for its size", "program": "VASP 6.6.1, with our DFT code for the band gap and the permittivities, and pydefect 0.10.1 for the correction"}, "notes": ["Charges from +1 to −1 were calculated, in a supercell of 72 atoms whose images lie 10.0 Å apart. There, at one mean-value k-point, away from Γ, VASP relaxed eleven defect structures with PBEsol, and then, with r²SCAN, the best at each charge that the defect held. A relaxation stops, often at its first step in the second functional, once it is predicted to gain under 4 meV more in the first or 8 meV in the second, and that gain is counted. One that runs out of steps may have up to 50 meV left. The size correction (after Kumagai and Oba) uses a static permittivity of 10.7 to 12.3 by axis.", "Only the nearest neighbours are listed, so longer bonds may be left out.", "Spin–orbit coupling is left out, though it is strong in the 5d shell of W, so any level or spin that involves that shell is less sure.", "The remaining notes are on the crystal's structure and ground state.", "The gap in r²SCAN is typically 20 to 30% too narrow, by our tests."], "caution": "Some of these results are doubtful; see the notes after them.", "values": {"host_band_gap_eV": 3.56, "stable_charges": [1, 0], "further_charges_may_be_stable": true, "transition_levels": [{"charges": "+1/0", "above_valence_band_eV": null, "below_conduction_band_eV": null}]}, "structure": {"cell": {"a": 4.997, "c": 8.867}, "sites": [["Al", "2c", "1/3", "2/3", 0.25], ["Sn", "2b", 0, 0, 0], ["Sb", "2d", "2/3", "1/3", 0.25], ["O", "12i", 0.0113, 0.3521, 0.1323]], "relaxed_in": "r²SCAN", "starting_structure": "a calculated one from the Alexandria database"}, "ground_state": {"method": "r²SCAN", "program": "our DFT code", "energy_above_hull_meV_per_atom": 42, "magnetic_order": "none"}, "notes_on_the_results": {"notes": ["VASP then ran HSE06 on two of the defect's structures and on the perfect cell, with the atoms held. Those are the states that were stable in r²SCAN or might become so, with any other spin that lay lowest in PBEsol but that neither of the two could hold, and the hybrid hasn't tested any other charge. The valence-band top is the perfect cell's highest level, moved by r²SCAN's step from its k-point to the true top, and the gap of 3.6 eV is HSE06's by our DFT code. These values leave out spin–orbit coupling, which hardly changes the ground state's gap.", "As the Fermi level rises through the gap, the defect's charge goes from +1 to 0. (+1/0) isn't settled: at a charge of 0, the study in r²SCAN, with self-interaction taken out, traps its electron, and the hybrid binds it less than that study does, and by under 0.6 eV if at all, on a structure from that study. It isn't known whether the defect can turn negative.", "Counting from the valence-band top, the study from r²SCAN's energies, in the same gap, has (+1/0) at 3.05 eV. That study's energy at a charge of 0 isn't plain r²SCAN's, whose self-interaction tends to spread a carrier. The trapped electron's energy is taken from its orbital, as calculated in the same structure without that carrier.", "At a charge of +1, it has 6 O at 1.92 Å, where Sb had 6 O at 1.98 Å.", "With self-interaction taken out, the study in r²SCAN traps an electron 0.51 eV from the conduction-band bottom, at a charge of 0. Methods can differ by half an eV or more on such a carrier, even on one structure.", "Where W has a partly filled d or f shell, its levels are less sure, since its structures and spins come from semilocal functionals, and a hybrid too can misplace such a shell. At a charge of −1 the extra electrons spread widely from each of the search's usual starting structures that settled in PBEsol, whose conduction band lies too low. So four distorted starting structures were relaxed again at a k-point where that band lies 1.01 eV higher. None gave a settled structure with those electrons localised in the gap. A DX centre isn't ruled out.", "These further numbers aren't settled. A state at a charge of 0 isn't counted, since a carrier is bound less than in r²SCAN with its self-interaction taken out. If it is counted, then by HSE06's own states, at +1 and 0, (+1/0) lies 0.14 eV below the conduction-band bottom.", "No starting structure put a second electron into the first one's distortion, so a state with two may lie lower than any here, which would deepen its level or add one.", "HSE06 often makes so wide a gap too narrow, by a few tenths of an eV or, in the widest, by over 2 eV, so levels may lie further from one edge or both than is given, and one just inside the true gap may be missed."], "on_the_method": {"known_error": "Twenty donors' levels were 0.13 eV from measured ones on average, but the eight deeper than 0.1 eV were 0.3 off and the worst 1.2."}}, "run_times": {"this_property": ["Our DFT code, r²SCAN single point (18 atoms, 75 k-points): 11 s on 4 vCPUs (Intel Xeon).", "Our DFT code, HSE06 single point with band energies (18 atoms, 75 k-points, bands at 1 k-point): 76 s on 16 vCPUs (Intel Xeon).", "Our DFT code, r²SCAN single point with band energies (18 atoms, 144 k-points, bands at 4 k-points): 13 s on 4 vCPUs (Intel Xeon).", "Our DFT code, r²SCAN DFPT Γ-point phonons, permittivity and Born charges with their ground state (18 atoms, 75 k-points, further k-points of its own for the field's response): 55 s on 16 vCPUs (Intel Xeon).", "pydefect, finite-size charge corrections, 16 runs: 1 to 2 s each on 4 vCPUs, summing to 31 s.", "Its runs, timed or not, include those on the perfect crystal, and the semilocal search for the defect's structures."]}}